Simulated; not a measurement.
{"formula": "KMnCl3", "space_group": "Pnma", "property": "magnetic ordering temperature, exchange couplings and magnons", "method": {"name": "r²SCAN+U (U = 1.7 eV on Mn) fit to collinear orders' energies, with a classical Monte Carlo", "program": "The DFT code and UppASD 6.0.2", "known_error": "On oxides and fluorides with a U it was mostly too low, and came within a quarter of the measured ordering temperature for 7 of 9 in our first test but only 1 of 11 in a second, where it gave 0.1 to 2 times the measured one, and it was far too high for a ferromagnetic iodide."}, "notes": ["These values belong to the calculated collinear order, which may well not be the real one, and another order would have others.", "The couplings are from the energies of collinear orders, with the relaxed crystal held. 18 runs were made, in cells of up to 60 atoms. The k-meshes have 24 to 72 points.", "The Curie–Weiss temperature is much rougher than an ordering temperature, and can have the wrong sign where couplings compete.", "A coupling's neighbours are the number of such pairs that an atom of its first site has, on average.", "With the same couplings, quantum spins S would have mean-field and Curie–Weiss temperatures (S + 1)/S times as large as these classical ones.", "With a U the couplings and magnons may still be too strong. Classical spins order too low, which can hide that in the temperature.", "The remaining notes are on the crystal's structure and ground state.", "In our tests on five chlorides and bromides, the gap in r²SCAN with a U was up to 1.5 eV too narrow.", "r²SCAN+U can choose the wrong magnetic order, or give one to a crystal that really has none."], "caution": "Some of these results are doubtful; see the notes after them.", "structure": {"cell": {"a": 8.819, "b": 3.879, "c": 14.41}, "sites": [["K", "4c", 0.0654, 0.25, 0.1768], ["Mn", "4c", 0.3332, 0.25, 0.9457], ["Cl", "4c", 0.2173, 0.25, 0.7925], ["Cl", "4c", 0.328, 0.25, 0.5079], ["Cl", "4c", 0.4802, 0.25, 0.1002]], "relaxed_in": "r²SCAN+U (U = 1.7 eV on Mn)", "starting_structure": "a calculated one from the Materials Project"}, "values": {"neel_temperature_K": 2.5, "mean_field_temperature_K": 12, "curie_weiss_temperature_K": 9.5, "model_keeps_the_order": null, "magnon_bandwidth_meV": null, "mean_spins_with_what_they_induce_μB": {"Mn": 5.0}, "chief_couplings": [{"pair": "Mn–Mn", "distance_Å": 3.86, "neighbours": 2, "spins": "parallel", "J_meV": 1.35}, {"pair": "Mn–Mn", "distance_Å": 3.88, "neighbours": 2, "spins": "parallel", "J_meV": 0.18}, {"pair": "Mn–Mn", "distance_Å": 6.38, "neighbours": 2, "spins": "parallel", "J_meV": -0.04}, {"pair": "Mn–Mn", "distance_Å": 6.71, "neighbours": 2, "spins": "parallel", "J_meV": -0.02}, {"pair": "Mn–Mn", "distance_Å": 7.16, "neighbours": 2, "spins": "opposed", "J_meV": 0.02}, {"pair": "Mn–Mn", "distance_Å": 7.6, "neighbours": 4, "spins": "opposed", "J_meV": -0.02}, {"pair": "Mn–Mn", "distance_Å": 7.76, "neighbours": 2, "spins": "parallel", "J_meV": -0.11}, {"pair": "Mn–Mn", "distance_Å": 8.14, "neighbours": 4, "spins": "opposed", "J_meV": -0.05}]}, "measured": ["Measured on KMnCl3 (β): Curie-Weiss temperature 1.5 K (fit above 24.3 K).", "Measured on KMnCl3 (phase not stated): Curie-Weiss temperature -74 K (fit between 18 and 300 C, magnetic susceptibility).", "Measured: Néel temperature 100 K (roughly)."], "ground_state": {"method": "r²SCAN+U", "program": "dft", "energy_above_hull_meV_per_atom": 0, "magnetic_order": "antiferromagnetic", "kind_of_order_is_decided_in_this_method": false}, "notes_on_the_results": {"notes": ["They are fitted to E = −Σ J e·e over pairs of unit vectors, so a positive J favours parallel spins. There are 8 couplings, out to 8.1 Å, which take in those of longer bonds. The fit misses the energies by 0.00 meV per spin, where those energies span 2.8 meV per spin.", "All of one atom's couplings add up to: Mn +2.97 meV. In such a sum each counts as positive where it favours this order. In the model, parallel spins lie 0.25 meV per spin above this order, with the structure held.", "Cooled in UppASD, the model ends in a spiral or canted state, 0.01 meV per spin below this order. That gain is 0.5% of the cooled state's energy. In that state the Mn–Mn pairs at 6.38 Å that are parallel in this order have a mean cosine of −0.01, and the Mn–Mn pairs at 8.14 Å that are opposed in this order have a mean cosine of −0.71. The gain is under twice what the fit misses its own energies by, so it doesn't show which state is really lower.", "In a classical Monte Carlo (UppASD) the cooled state orders at 2.5 K, against 12 K in mean field. That state isn't the collinear order that was calculated, but is nearly level with it and has no net moment either, so its temperatures are taken for the crystal's.", "The remaining notes are on the crystal's structure and ground state.", "The magnetic order is undecided, since the lowest states are too close to rank with confidence.", "The gap depends on the order: in r²SCAN+U and on the same k-points, another state, with a net moment of 5.0 μB per formula unit, has a gap that is 0.06 eV narrower."]}, "run_times": {"this_property": ["r²SCAN+U single point, 11 runs (spin-polarised): from 1.7 min to 5.9 min (both of those: 40 atoms, 40 k-points) on 4 vCPUs (Intel Xeon), summing to 36 min.", "r²SCAN+U single point, 7 runs (spin-polarised): from 2.1 min (60 atoms, 24 k-points) to 4.0 min (40 atoms, 40 k-points) on 16 vCPUs (Intel Xeon), summing to 21 min.", "UppASD, classical Heisenberg Monte Carlo temperature scan with the model's ground state (4 spins and 40 couplings per cell, supercells of some thousands of spins): 61 s on 16 vCPUs (AMD EPYC).", "Together these used 8.1 vCPU-hours."]}}